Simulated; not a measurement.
{"formula": "LiCoS2", "space_group": "P-3m1", "property": "refractive index and optical absorption", "method": {"name": "r²SCAN by independent particles, moved to HSE06's gap, without excitons, local fields, phonons or spin–orbit coupling", "program": "dft"}, "notes": ["The onsets share the error of HSE06's gap. In our tests on eight compounds of Cr, Fe, Co or Ni without moments, HSE06's gap was always wider than the measured one, by 0.5 to 2.3 eV, about as much as it lay above plain r²SCAN's.", "Coordinates of k are in the reciprocal axes of the conventional cell."], "caution": "Some of these results are doubtful; see the notes after them.", "structure": {"cell": {"a": 3.383, "c": 5.724}, "sites": [["Li", "1a", 0, 0, 0], ["Co", "1b", 0, 0, 0.5], ["S", "2d", "1/3", "2/3", 0.2948]], "relaxed_in": "r²SCAN", "starting_structure": "a calculated one from the Materials Project"}, "values": {"refractive_index_at_long_wavelengths": 3.05, "electronic_permittivity": 9.33, "refractive_index_at_589_nm": 3.61, "refractive_index_at_589_nm_by_polarisation": {"across c": 3.79, "along c": 3.22}, "birefringence_at_long_wavelengths": 0.433, "birefringence_at_589_nm": 0.572, "abbe_number": null, "onset_of_direct_absorption_at_1_per_μm_eV": 2.52, "onset_above_band_gap_eV": 0.73, "onset_of_direct_absorption_at_10_per_μm_eV": 2.54, "direct_absorption_at_589_nm_per_μm": 0, "efficiency_of_an_ideal_solar_cell_0.5_μm_thick_by_direct_absorption_percent": 8.0}, "ground_state": {"method": "r²SCAN", "program": "dft", "energy_above_hull_meV_per_atom": 0, "magnetic_order": "none"}, "notes_on_the_results": {"notes": ["The shift to HSE06's gap, of 1.20 eV, is probably set by d or f levels. It would then be false for the other transitions, and this spectrum far from the real one.", "Every transition is moved up by 1.20 eV, which makes the least direct gap 2.52 eV, as in HSE06. The band gap in HSE06 is 1.79 eV, and without phonons nothing is absorbed between the two.", "The transition across r²SCAN's least direct gap, at a point near k = (0.22, 0.22, 0), is weak: its Kane energy 2|p|²/m is 0.86 eV, as a mean over polarisations (0.86 across c and 0.87 along c). The first transition at that point whose mean Kane energy is 1 eV or more lies 1.82 eV higher. But absorption is strong just above that gap, so the transition across the least direct gap doesn't describe the edge.", "Up to 10 eV, the mean ε₂, smoothed by 0.1 eV, has peaks of 14 at 3.7 eV, 8.5 at 5.6 eV and 4.7 at 6.7 eV.", "The mean index rises by 1.3400 from 656 to 486 nm, for an Abbe number of 1.9, which doesn't count, since the crystal absorbs at or near those wavelengths.", "Sunlight (AM1.5G) offers 20.0 mA/cm² above the band gap of 1.79 eV, of which a film 500 nm thick on a mirror, with no reflection at its front, absorbs 6.0 by direct transitions. With only the radiative loss of a perfect absorber with that gap, a film's efficiency would be 8.0%. With so indirect a gap a real film also absorbs with a phonon's help, as silicon does, and could be far more efficient.", "If this gap lies between the filled and the empty d levels of Co, HSE06 may overstate it, since in pyrite it sets such levels over 1 eV farther apart than GW does (Zhang and Jiang, 2021, Front. Chem. 9, 747972). The onsets would then be too high, and the index too low.", "The remaining notes are on the crystal's structure and ground state.", "Learned potentials relaxed some other structures of this formula and put them higher, and DFT didn't calculate them, so one may still be lower.", "At its size, the gap in r²SCAN is typically 20 to 40% too narrow, by our tests, and can be under half the real one."], "on_the_method": {"known_error": "In our test on pyrite, in which so large a shift was set by d levels, this method put the edge of absorption over 1 eV too high."}}, "run_times": {"this_property": ["HSE06 single point with band energies (4 atoms, 288 k-points, bands at 6 k-points): 12 s on 16 vCPUs (AMD EPYC).", "r²SCAN single point with independent-particle optics (4 atoms, 320 k-points, 34 bands, k·p interpolation between the k-points): 13 s on 4 vCPUs (AMD EPYC).", "r²SCAN single point with independent-particle optics (4 atoms, 320 k-points, 1 k-point for the optics, 11 empty bands): 4 s on 4 vCPUs (AMD EPYC).", "Together these used 4.3 vCPU-minutes."]}}